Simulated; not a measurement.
{"series": "Co(tmeda)(C2H5)Cl* → Co(tmeda)(C2H4)Cl* + H* (tmeda is tetramethylethylenediamine, C6H16N2), on the clean faces of conductors", "what_changes": "the face", "about": "These values are gathered from the members' own records, and the series may have further members that aren't given here. A pair of members is compared in the methods that have both. The methods disagree on it if two put it in opposite orders, each by more than any stated margin, and it's otherwise too close to tell if one is within that margin. Signs are counted likewise. A percentage is null where the mean size is within the margin. Agreement between methods doesn't show that they're right.", "quantities": [{"quantity": "the reaction's energy, in eV", "methods_and_checks": ["Plane-wave PAW DFT. rev-vdW-DF2 made the structures and vibrations, from starts that learned potentials proposed, and r²SCAN+rVV10, optB88-vdW and RPBE are single points on those structures. optB88-vdW is close kin to rev-vdW-DF2, so their agreement shows little, and RPBE has no dispersion, so it binds large fragments too weakly. A star marks what is adsorbed. Each fragment is alone in its cell on a clean face, where a film that grows is crowded and rough. Energies are electronic, with no zero-point energy unless they say so. Against 9 binding energies of H, O and small molecules on Ru, Rh and Ir, derived from measurements, the mean absolute error was 0.33 eV (29% of the mean size) in rev-vdW-DF2, 0.49 (43%) in r²SCAN+rVV10, 0.33 (29%) in optB88-vdW and 0.29 (25%) in RPBE. In rev-vdW-DF2, all of them were too strong. RPBE's error is mostly that of NH₃ and two alkanes, which it binds too weakly or not at all. In rev-vdW-DF2, 7 differences between them of over 0.2 eV (0.61 on average) were 25% off, and 100% had the right sign. So rev-vdW-DF2 missed our pass mark (0.2 eV and 25%, with differences under 50% off and 85% right in sign). Trends between faces are barely tested. No measured case had a halogen, a precursor or a large ligand, or was on Mo or a compound. In all 26 whole reactions that were checked against tabulated enthalpies (of metal halides, carbonyls and RuO₄), all four methods put the way from the gaseous precursor to the film too far uphill, by a mean 1.6 to 1.9 eV a molecule (47% to 57% of the mean size). Their spread doesn't show this error, and how it's shared among the steps is unknown."], "members": [{"member": "Co(0001)", "note": "Co(tmeda)(C2H4)Cl* changes the cell's moment by +0.6 μB in rev-vdW-DF2, but by +2.7 in r²SCAN+rVV10, so their magnetic states may differ.", "rev-vdW-DF2": -0.55, "r²SCAN+rVV10": -0.5, "optB88-vdW": -0.41, "RPBE": -0.32}, {"member": "CoAl(110)", "note": "Co(tmeda)(C2H5)Cl* has a moment, but r²SCAN+rVV10 would make the whole slab a magnet. So that method ran without spin, and its energy includes rev-vdW-DF2's change with spin, of -0.07 eV. Co(tmeda)(C2H5)Cl* had the program's warning on its electronic state: unconfirmed state. Co(tmeda)(C2H4)Cl* has a moment, but r²SCAN+rVV10 would make the whole slab a magnet. So that method ran without spin, and its energy includes rev-vdW-DF2's change with spin, of -0.20 eV. Co(tmeda)(C2H4)Cl* has a pose 0.33 eV lower in rev-vdW-DF2 that counts as broken, though its Co–Cl distance is only 2.91 Å, so its energy depends on where a bond is taken to end.", "rev-vdW-DF2": -1.11, "optB88-vdW": -1.07, "RPBE": -0.91}]}, {"quantity": "the barrier, as the rise from the reactants to the highest of them, the top and the products, in eV", "methods_and_checks": ["Plane-wave PAW DFT. rev-vdW-DF2 made the structures and vibrations, from starts that learned potentials proposed, and r²SCAN+rVV10, optB88-vdW and RPBE are single points on those structures. optB88-vdW is close kin to rev-vdW-DF2, so their agreement shows little, and RPBE has no dispersion, so it binds large fragments too weakly. A star marks what is adsorbed. Each fragment is alone in its cell on a clean face, where a film that grows is crowded and rough. Energies are electronic, with no zero-point energy unless they say so. Against 15 barriers of small molecules on Ru, Rh, Ir and NiAl, derived from measurements (three are those of functionals that match molecular beams, one of them RPBE), the mean absolute error was 0.41 eV (46% of the mean size) in rev-vdW-DF2, 0.50 (55%) in r²SCAN+rVV10, 0.35 (39%) in optB88-vdW and 0.16 (18%) in RPBE. On average rev-vdW-DF2 put the 7 from the gas 0.56 eV (77%) too low, the 5 splittings on the surface 0.29 eV (31%) too low and the 3 recombinations 0.28 eV (22%) too high. In rev-vdW-DF2, 29 differences between them of over 0.2 eV (0.87 on average) were 58% off, and 86% had the right sign. So rev-vdW-DF2 missed our pass mark (0.2 eV and 25%, with differences under 50% off and 85% right in sign). RPBE met it. Trends between faces are barely tested. No measured case had a halogen, a precursor or a large ligand, or was on Mo or a silicide. In all 26 whole reactions that were checked against tabulated enthalpies (of metal halides, carbonyls and RuO₄), all four methods put the way from the gaseous precursor to the film too far uphill, by a mean 1.6 to 1.9 eV a molecule (47% to 57% of the mean size). Their spread doesn't show this error, and how it's shared among the steps is unknown."], "members": [{"member": "Co(0001)", "note": "Further bonds part past its top. Co(tmeda)(C2H4)Cl* changes the cell's moment by +0.6 μB in rev-vdW-DF2, but by +2.7 in r²SCAN+rVV10, so their magnetic states may differ. ", "rev-vdW-DF2": 1.53, "r²SCAN+rVV10": 1.95, "optB88-vdW": 1.56, "RPBE": 1.5}, {"member": "CoAl(110)", "note": "Co(tmeda)(C2H5)Cl* has a moment, but r²SCAN+rVV10 would make the whole slab a magnet. So that method ran without spin, and its energy includes rev-vdW-DF2's change with spin, of -0.07 eV. Co(tmeda)(C2H5)Cl* had the program's warning on its electronic state: unconfirmed state. Co(tmeda)(C2H4)Cl* has a moment, but r²SCAN+rVV10 would make the whole slab a magnet. So that method ran without spin, and its energy includes rev-vdW-DF2's change with spin, of -0.20 eV. Co(tmeda)(C2H4)Cl* has a pose 0.33 eV lower in rev-vdW-DF2 that counts as broken, though its Co–Cl distance is only 2.91 Å, so its energy depends on where a bond is taken to end. The top has a moment, but r²SCAN+rVV10 would make the whole slab a magnet. So that method ran without spin, and its energy includes rev-vdW-DF2's change with spin, of -0.08 eV. The top had the program's warning on its electronic state: unconfirmed state.", "rev-vdW-DF2": 0.27, "r²SCAN+rVV10": 0.27, "optB88-vdW": 0.35, "RPBE": 0.4}], "agreement": {"margin": 0.05, "all methods but RPBE": {"on_each_member's_sign": {"agree": 2, "disagree": 0}, "on_each_pair's_order": {"agree": 1, "disagree": 0}}, "all methods": {"on_each_member's_sign": {"agree": 2, "disagree": 0}, "on_each_pair's_order": {"agree": 1, "disagree": 0}}, "r²SCAN+rVV10 against rev-vdW-DF2": {"on_each_member's_sign": {"agree": 2, "disagree": 0}, "on_each_pair's_order": {"agree": 1, "disagree": 0}, "mean_difference": 0.21, "mean_absolute_difference_as_percent_of_the_mean_size": 23.3, "mean_absolute_difference_in_changes_between_members_as_percent_of_their_mean_size": 33.3}, "optB88-vdW against rev-vdW-DF2": {"on_each_member's_sign": {"agree": 2, "disagree": 0}, "on_each_pair's_order": {"agree": 1, "disagree": 0}, "mean_difference": 0.055, "mean_absolute_difference_as_percent_of_the_mean_size": 6.1, "mean_absolute_difference_in_changes_between_members_as_percent_of_their_mean_size": 4.0}, "RPBE against rev-vdW-DF2": {"on_each_member's_sign": {"agree": 2, "disagree": 0}, "on_each_pair's_order": {"agree": 1, "disagree": 0}, "mean_difference": 0.05, "mean_absolute_difference_as_percent_of_the_mean_size": 8.9, "mean_absolute_difference_in_changes_between_members_as_percent_of_their_mean_size": 12.7}}}]}